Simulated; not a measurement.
{"formula": "CaLaAgTeSe2", "space_group": "Cmcm", "property": "electric field gradients and quadrupole couplings", "method": {"name": "r²SCAN+rVV10", "program": "dft", "known_error": "In our tests on 74 crystals, 83 quadrupole couplings of various elements lay typically 10% from the measured ones, and within 25% four times in five, though small ones can be far off."}, "notes": ["The gradients are for atoms at rest. Vzz is the tensor's principal value of largest size. A coupling is the size of eQVzz/h, for the isotope's tabulated quadrupole moment Q (Stone, IAEA, INDC(NDS)-0833, 2021).", "Spin–orbit coupling is left out, which can move the gradients at and beside Te. In our tests it moved some heavy elements' by next to nothing, and Bi's in Bi₂Se₃ by over half.", "The remaining notes are on the crystal's structure and ground state.", "r²SCAN+rVV10 puts Cu's and Ag's filled d levels too high, so such a compound's gap is typically 0.6 to 1.1 eV too narrow, and can close."], "values": {"sites": {"Ag": {"Vzz_1e21_V_per_m2": 3.54, "asymmetry": 0.08}, "Ca": {"Vzz_1e21_V_per_m2": -1.54, "asymmetry": 0.07, "isotope": "43Ca", "quadrupole_coupling_size_MHz": 1.51, "highest_NQR_line_MHz": 0.324}, "La": {"Vzz_1e21_V_per_m2": 5.63, "asymmetry": 0.21, "Vzz_axis": "towards a neighbouring Te", "isotope": "139La", "quadrupole_coupling_size_MHz": 28.0, "highest_NQR_line_MHz": 5.98}, "Te": {"Vzz_1e21_V_per_m2": -14.1, "asymmetry": 0.34}, "Se": {"Vzz_1e21_V_per_m2": 11.7, "asymmetry": 0.17}}}, "structure": {"cell": {"a": 4.207, "b": 14.008, "c": 11.598}, "sites": [["Ag", "4c", 0, 0.4822, 0.25], ["Ca", "4c", 0, 0.783, 0.25], ["La", "4a", 0, 0, 0], ["Te", "4c", 0, 0.1115, 0.25], ["Se", "8f", 0, 0.3603, 0.0781]], "relaxed_in": "r²SCAN+rVV10", "starting_structure": "a calculated one from the Open Quantum Materials Database"}, "ground_state": {"method": "r²SCAN+rVV10", "program": "dft", "energy_above_hull_meV_per_atom": 122, "magnetic_order": "none"}, "run_times": {"this_property": ["r²SCAN+rVV10 single point with electric field gradients (12 atoms, 108 k-points): 34 s on 4 vCPUs (AMD EPYC)."]}}